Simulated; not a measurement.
{"formula": "SrHg2O2Cl2", "space_group": "P2_1/c", "property": "point defect", "of": {"defect": "O vacancy", "site": ["O", "4e", 0.1522, 0.6827, 0.7288]}, "method": {"name": "r²SCAN supercell at one k-point, searched from several starting structures in PBEsol, corrected for its size, and set against HSE06's band edges", "program": "VASP 6.6.1, with our DFT code for the band edges and the permittivity, and pydefect 0.10.1 for the correction", "known_error": "Seven anion vacancies' levels were 0.6 eV from measured ones on average; formation energies were 0.5 eV off for Schottky and Frenkel pairs, nearly all in halides, and a like calculation of neutral oxygen vacancies was 0.8 eV off."}, "notes": ["Charges from +2 to 0 were calculated, in a supercell of 56 atoms whose images lie 10.9 Å apart. There, at one mean-value k-point, away from Γ, VASP relaxed nine defect structures with PBEsol, and then, with r²SCAN, the best at each charge that the defect held. A relaxation stops, often at its first step in the second functional, once it is predicted to gain under 4 meV more in the first or 8 meV in the second, and that gain is counted. One that runs out of steps may have up to 50 meV left. The size correction (after Kumagai and Oba) uses a static permittivity of 9.7 to 10.9 by axis. Of two sites it is on the one that is lowest at a charge of +2, by 0.39 eV in PBEsol. Its other charges were started only there, and on another site its levels may differ.", "The remaining notes are on the crystal's structure and ground state.", "The gap in r²SCAN is typically 20 to 30% too narrow, by our tests."], "caution": "Some of these results are doubtful; see the notes after them.", "structure": {"cell": {"a": 8.297, "b": 7.103, "c": 11.597, "beta": 122.32}, "sites": [["Sr", "4e", 0.1523, 0.1236, 0.3752], ["Hg", "4e", 0.233, 0.5629, 0.6051], ["Hg", "4e", 0.397, 0.6696, 0.3658], ["O", "4e", 0.1522, 0.6827, 0.7288], ["O", "4e", 0.3266, 0.0767, 0.9972], ["Cl", "4e", 0.0924, 0.1777, 0.6273], ["Cl", "4e", 0.4572, 0.6024, 0.1137]], "relaxed_in": "r²SCAN", "starting_structure": "a calculated one from the Materials Project"}, "values": {"host_band_gap_eV": 3.08, "stable_charges": [2, 0], "further_charges_may_be_stable": true, "transition_levels": [{"charges": "+2/0", "above_valence_band_eV": 1.33, "below_conduction_band_eV": 1.76}], "formation_energy_with_fermi_level_at_valence_band_top_eV": {"+2": -1.95, "+1": -0.16, "0": 0.7}, "formation_energy_with_fermi_level_in_mid_gap_eV": 0.7, "growth_for_these_energies": {"chemical_potentials_from_elements_at_0_K_eV": {"O": -0.94}, "in_equilibrium_with": ["elemental Hg", "solid SrCl₂ from the Materials Project"]}, "capture_of_a_carrier": {"charge_before": 1, "captures": "hole", "zero_phonon_line_eV": 1.79, "relaxation_energy_eV": 1.63, "mean_phonon_energy_meV": null, "huang_rhys_factor": null, "classical_barrier_to_nonradiative_capture_eV": null, "emission_peak_if_radiative_eV": null, "emission_width_at_300_K_eV": null}}, "ground_state": {"method": "r²SCAN", "program": "our DFT code", "energy_above_hull_meV_per_atom": 0, "magnetic_order": "none"}, "notes_on_the_results": {"notes": ["Aligned by the mean electrostatic potential, HSE06's valence-band top lies 0.58 eV below r²SCAN's, and its conduction-band bottom 0.34 eV above r²SCAN's, whose gap is 2.16 eV with the supercell's settings. These values leave out spin–orbit coupling, which narrows the ground state's gap by 0.03 eV. Unless it is said below, a deep level stays put while those edges move, so its depth changes by that edge's shift.", "The level (+2/0) takes more than one electron at once (negative U), and there the charge +1 lies 0.47 eV higher.", "At a charge of +2, one Cl atom nearby moves 3.2 Å, into the empty site, and then has 2 Hg at 2.56 to 2.63 Å and 2 Sr at 2.93 to 2.97 Å. At a charge of 0, its 2 nearest Hg (at first 2.07 Å away) move about 0.3 Å inwards.", "By these energies the crystal can't form from Cl₂ and O₂ at 1000 K and 1 bar (−1.20 eV for Cl and −1.10 eV for O), so the growth that needs the least of those gases is taken, whether or not it is the best.", "At a charge of +1 the defect can capture a hole from the valence-band top, which frees 1.79 eV. The atoms then rearrange, by 30.7 amu^½ Å in mass-weighted distance, and give 1.63 eV to phonons, so the emission peaks at 0.16 eV. Of that relaxation, 0.27 eV is the correction for the cell's size, mostly for the ions' polarisation beyond it. The motion and its forces are only those within the cell. An atom moves by 1.5 Å or more, so that distance is too long if a like site lies nearer. By the forces that set off that motion, the phonons' mean energy is 11 meV, and so the Huang–Rhys factor is 147. That makes the band 0.32 eV wide at half its height in the cold, and 0.69 eV at 300 K. The two states' parabolas cross 0.00 eV up, which is the classical barrier to capture without light. Any error in HSE06's gap passes into these energies. This capture is at the level (+2/+1), 1.79 eV above the valence-band top and 1.29 eV below the conduction-band bottom. That isn't among the levels above, since the state at a charge of +1 misses being stable by 0.47 eV where it comes nearest. In that state, with one unpaired electron and 73% of the atoms' spin on one O, two Hg and two Cl, its 2 nearest Hg (at first 2.07 Å away) move about 0.15 Å inwards. One pair of parabolas doesn't describe so long a move, so the phonons' energy, the Huang–Rhys factor and the barrier can't be trusted. By these energies so much of what the capture frees goes to phonons that it would hardly give light, so its peak and width are only for information. The hole is taken from its band's edge, though by this method it first traps itself in this crystal, by 0.36 eV, which would lower the zero-phonon line by as much. In our tests in GaN, this method's emission peaks were 0.15 to 0.9 eV too low.", "No run was made at a negative charge, since the search stops where PBEsol shows no level of the defect's own for more electrons, so such a state isn't ruled out.", "With the Fermi level less than 0.98 eV above the valence-band top its energy is below zero, so it would form until it had pushed the Fermi level back.", "At a charge of +2 it has in effect become Cl on O's site beside a vacancy of Cl. No barrier to that change was calculated, so a plain vacancy may persist, with other levels. Only the nearest neighbours are listed, so longer bonds may be left out. HSE06 often makes so wide a gap too narrow, by a few tenths of an eV or, in the widest, by over 2 eV, so levels may lie further from one edge or both than is given, and one just inside the true gap may be missed. The edges' error also passes into the formation energies of charged states, and of those with a shallow or localised carrier."]}, "run_times": {"this_property": ["Our DFT code, r²SCAN single point (28 atoms, 18 k-points): 21 s on 4 vCPUs (Intel Xeon).", "Our DFT code, HSE06 single point with band energies (28 atoms, 18 k-points, bands at 1 k-point): 3.6 min on 32 vCPUs (Intel Xeon).", "Our DFT code, r²SCAN single point with band energies (28 atoms, 36 k-points, bands at 4 k-points): 13 s on 16 vCPUs (AMD EPYC).", "Our DFT code, r²SCAN DFPT Γ-point phonons, permittivity and Born charges with their ground state (28 atoms, 36 k-points, further k-points of its own for the field's response): 4.4 min on 16 vCPUs (Intel Xeon).", "pydefect, finite-size charge corrections, 9 runs: 2 to 4 s each on 4 vCPUs, summing to 20 s.", "Its runs, timed or not, include those on the perfect crystal, and any on an element, but not those behind its hull of competing phases."]}}